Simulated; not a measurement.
{"formula": "Nb6Mo5Cr", "space_group": "Immm", "property": "magnetic ground state among collinear orders", "method": {"name": "r²SCAN", "program": "dft", "known_error": "On metals of V to Ni other than oxides and halides in our tests, it told rightly whether a magnet has a net moment or is an antiferromagnet in 82 of 96, made strong magnets' net moments 14% too large on average, and gave moments to 13 of 22 that have no magnetic order. Its competing phases and elements may have used any of our builds. Put on one zero, their energies agreed within 0.13 meV per atom in nine of ten, but about one magnetic run in fifty ended in another state."}, "notes": ["The moments are spins alone, and a site's is that within a sphere whose radius is about 0.4 of its atom's shortest bond.", "A label such as Nb1 counts that element's sites, in the structure's order.", "r²SCAN puts the magnetic metals Cr, Fe and Co too low in energy beside many of their compounds, so one that has been made can seem unstable, most of all where that element is among its competing phases.", "Plain r²SCAN's moments in the antiferromagnetic metals that we tested were about right where the measured ones are large, but 1 to 2 μB too high where those are about 2 μB or less. Plain r²SCAN also gives moments, small or large, to many metals that have no magnetic order."], "caution": "Some of these results are doubtful; see the notes after them.", "values": {"magnetic_order": "antiferromagnetic", "kind_of_order_is_decided_in_this_method": true, "net_moment_μB_per_formula_unit": 0.0, "site_moments_μB": {"Nb1": [0.18, -0.18], "Nb2": [0.08, -0.08], "Mo2": [0.03, -0.03], "Mo3": [0.07, -0.07], "Cr": [2.49, -2.49]}, "list_of_orders": [{"order": "spins opposed in none of the Cr–Cr pairs at 4.53 Å, none at 6.42 Å and all at 7.87 Å", "energy_meV_per_magnetic_atom": -94}, {"order": "the ground state's order (spins opposed in none of the Cr–Cr pairs at 4.53 Å, all at 6.42 Å and half at 7.87 Å)", "energy_meV_per_magnetic_atom": -85}, {"order": "spins opposed in all of the Cr–Cr pairs at 4.53 Å, none at 6.42 Å and half at 7.87 Å", "energy_meV_per_magnetic_atom": -37}, {"order": "spins opposed in all of the Cr–Cr pairs at 4.53 Å, all at 6.42 Å and half at 7.87 Å", "energy_meV_per_magnetic_atom": -29}, {"order": "parallel spins", "energy_meV_per_magnetic_atom": 0}]}, "structure": {"cell": {"a": 4.532, "b": 6.425, "c": 13.658}, "sites": [["Nb", "4g", 0, 0.2468, 0], ["Nb", "8l", 0, 0.2514, 0.3323], ["Mo", "2b", 0, 0.5, 0.5], ["Mo", "4i", 0, 0, 0.1672], ["Mo", "4j", 0.5, 0, 0.337], ["Cr", "2c", 0.5, 0.5, 0]], "relaxed_in": "r²SCAN", "starting_structure": "a calculated one from the Alexandria database"}, "ground_state": {"method": "r²SCAN", "program": "dft", "energy_above_hull_meV_per_atom": 40}, "notes_on_the_results": {"notes": ["By their coarse meshes of k-points, the list's energies can be several meV off.", "Spins are parallel out to 4.53 Å, and opposed in all of the Cr–Cr pairs at 6.43 Å and in all at 7.86 Å. The spins form alternating (011) layers, 5.8 Å apart.", "This is the lowest state found from six collinear starts. The list's distances and energies, per Cr, are from rougher runs with fewer k-points, on the structure relaxed from parallel spins. With the two compared states relaxed and with the full k-points, this state lies 88 meV per Cr below parallel spins. The order that is lowest in the list ends 12.1 meV per Cr above this one. The list leaves out the state without moments, which lies at +65.", "By our own fit to the orders' energies, the couplings compete. So a non-collinear order, which this search leaves out, may be lower."]}}